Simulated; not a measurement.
{"formula": "AgCuTiTe3", "space_group": "C2/m", "property": "orbital make-up of the electronic states", "method": {"name": "r²SCAN+rVV10, with Löwdin's projections of the states", "program": "our DFT code", "known_error": "In our tests on 61 crystals, our DFT code and VASP agreed within 0.05 eV on a centre and 1 point on a share nine times in ten, but another choice of orbitals often changes a share by 10 to 60% of itself, and typically moves a centre by 0.1 eV, or by 0.3 for an early metal's d and 0.7 for a metal's p."}, "notes": ["Our DFT code projects the states on free atoms' orbitals, made orthogonal by Löwdin's method, and our own script averages over energy, so counts and shares are approximate.", "A shell's centre is the mean energy of the middle 80% of its filled states, over all its element's atoms, and its marks are the means around their 10% and 90% points. Its count includes its share of the bonds, so a formally empty shell has one too.", "Energies are from the valence-band top, and states are counted down to −12 eV, or −17 for Ti 3d, Te 5s and Te 5p. A shell may have gaps between its marks, so its centre is a mean and needn't be a level. Weight in a distant band can pull a mark far out, and the centre too.", "The shares of the highest filled and the lowest empty state are means over any states that are degenerate with them. Those within 0.3 eV can differ, since a flatter band nearby can outweigh that state.", "The rest of the states lies in shells that aren't named, such as most elements' outer s, or in no orbital, as between the atoms. Most metals' empty p shells aren't projected on, so their neighbours' counts and shares take in part of that weight.", "These states are calculated without spin–orbit coupling, which would split Te 5p.", "The remaining notes are on the crystal's structure and ground state.", "r²SCAN+rVV10 puts Cu's and Ag's filled d levels too high, so such a compound's gap is typically 0.6 to 1.1 eV too narrow, and can close."], "values": {"filled_shells": {"Ag 4d": {"electrons_per_atom": 9.8, "centre_eV": -4.79, "lower_mark_eV": -5.6, "upper_mark_eV": -3.0}, "Cu 3d": {"electrons_per_atom": 9.8, "centre_eV": -2.95, "lower_mark_eV": -4.2, "upper_mark_eV": -1.7}, "Ti 3d": {"electrons_per_atom": 2.8, "centre_eV": -2.18, "lower_mark_eV": -5.6, "upper_mark_eV": -0.6}, "Te 5s": {"electrons_per_atom": 1.8, "centre_eV": -11.59, "lower_mark_eV": -12.4, "upper_mark_eV": -7.8}, "Te 5p": {"electrons_per_atom": 4.5, "centre_eV": -3.11, "lower_mark_eV": -5.5, "upper_mark_eV": -1.0}}, "shares_within_0.3_eV_of_the_valence_band_top_percent": {"Te 5p": 57, "Ti 3d": 26, "Cu 3d": 7, "Ag 4d": 6, "Te 5s": 1, "the rest": 4}, "shares_within_0.3_eV_of_the_conduction_band_bottom_percent": {"Ti 3d": 77, "Te 5p": 11, "Cu 3d": 3, "Te 5s": 1, "Ag 4d": 1, "the rest": 7}, "shares_of_the_highest_filled_state_percent": {"Te 5p": 72, "Ti 3d": 10, "Cu 3d": 7, "Ag 4d": 5, "Te 5s": 2, "the rest": 4}, "shares_of_the_lowest_empty_state_percent": {"Ti 3d": 82, "Te 5p": 6, "Cu 3d": 3, "Te 5s": 1, "the rest": 8}}, "structure": {"cell": {"a": 20.489, "b": 4.057, "c": 7.108, "beta": 94.46}, "sites": [["Ag", "4i", 0.0394, 0, 0.172], ["Cu", "4i", 0.283, 0, 0.5709], ["Ti", "4i", 0.3513, 0, 0.9276], ["Te", "4i", 0.0981, 0, 0.8376], ["Te", "4i", 0.2461, 0, 0.2107], ["Te", "4i", 0.4094, 0, 0.606]], "relaxed_in": "r²SCAN+rVV10", "starting_structure": "a calculated one, made by putting other elements into a structure from the Materials Project or the Crystallography Open Database and relaxing it with the learned potential PET-OMat"}, "ground_state": {"method": "r²SCAN+rVV10", "program": "our DFT code", "energy_above_hull_meV_per_atom": 37, "magnetic_order": "none"}, "run_times": {"this_property": ["Our DFT code, r²SCAN+rVV10 single point with density of states (12 atoms, 256 k-points, 1,568-point k-mesh for the density of states): 1.7 min on 16 vCPUs (AMD EPYC)."]}}